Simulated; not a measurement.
{"formula": "CuSeO3", "space_group": "P2_1/m", "property": "magnetic ground state among collinear orders", "method": {"name": "r²SCAN+rVV10", "program": "dft", "known_error": "On insulators without a U in our tests, it told rightly whether a magnet has a net moment or is an antiferromagnet in 124 of 135, missed measured ordered moments by 0.4 μB on average, and gave an order to 9 of 22 that really have none. Its competing phases and elements may have used any of our builds. Put on one zero, their energies agreed within 0.13 meV per atom in nine of ten, but about one magnetic run in fifty ended in another state."}, "notes": ["The moments are spins alone, and a site's is that within a sphere whose radius is about 0.4 of its atom's shortest bond.", "A label such as O1 counts that element's sites, in the structure's order.", "r²SCAN binds monovalent Cu in oxides too weakly against divalent Cu and the metal, by about 0.1 eV for each Cu atom in our test against measurement. So it makes Cu₂O unstable against CuO and Cu, though the real one is stable.", "Without a U, the gap in r²SCAN+rVV10 of a compound with moments on an open d shell can be several times too narrow."], "caution": "Some of these results are doubtful; see the notes after them.", "structure": {"cell": {"a": 3.61, "b": 6.037, "c": 6.419, "beta": 101.24}, "sites": [["Cu", "2a", 0, 0, 0], ["Se", "2e", 0.4074, 0.25, 0.6776], ["O", "2e", 0.3125, 0.25, 0.9426], ["O", "4f", 0.2999, 0.5274, 0.2816]], "relaxed_in": "r²SCAN+rVV10", "starting_structure": "a calculated one from the Alexandria database"}, "values": {"magnetic_order": "antiferromagnetic", "kind_of_order_is_decided_in_this_method": true, "net_moment_μB_per_formula_unit": 0.0, "site_moments_μB": {"Cu": [0.65, -0.65], "O1": [0.16, -0.16], "O2": [0.08, -0.08]}, "list_of_orders": [{"order": "the ground state's order (spins opposed in none of the Cu–Cu pairs at 3.02 Å, none at 3.61 Å and all at 6.42 Å)", "energy_meV_per_magnetic_atom": -2.9}, {"order": "parallel spins", "energy_meV_per_magnetic_atom": 0}, {"order": "spins opposed in none of the Cu–Cu pairs at 3.02 Å, all at 3.61 Å and none at 6.42 Å", "energy_meV_per_magnetic_atom": 1.3}, {"order": "spins opposed in none of the Cu–Cu pairs at 3.02 Å, all at 3.61 Å and all at 6.42 Å", "energy_meV_per_magnetic_atom": 3.9}, {"order": "spins opposed in all of the Cu–Cu pairs at 3.02 Å, all at 3.61 Å and none at 6.42 Å", "energy_meV_per_magnetic_atom": 7.8}]}, "measured": ["Measured on CuSeO3 (Pnma): saturation moment per atom 0.14 μB (powder, magnetometry)."], "ground_state": {"method": "r²SCAN+rVV10", "program": "dft", "energy_above_hull_meV_per_atom": 34}, "notes_on_the_results": {"notes": ["By their coarse meshes of k-points, the list's energies can be several meV off.", "The crystal lies 34 meV per atom above another structure of this formula, one from the Materials Project in space group Pbca.", "Spins are parallel out to 6.04 Å, and opposed in all of the Cu–Cu pairs at 6.42 Å and in all at 6.72 Å. The spins form alternating (001) layers, 6.3 Å apart.", "This is the lowest state found from 13 collinear starts. The list's distances and energies, per Cu, are from rougher runs with fewer k-points, on the structure relaxed from parallel spins. With the two compared states relaxed and with the full k-points, this state lies 2.9 meV per Cu below parallel spins. The list leaves out further states, from +4.3 up."]}}